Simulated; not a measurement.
{"formula": "Bi12VO20", "space_group": "I23", "property": "magnetic ground state among collinear orders", "method": {"name": "r²SCAN+U (U = 1 eV on V)", "program": "dft", "known_error": "On oxides and halides with a U in our tests, it told rightly whether a magnet has a net moment or is an antiferromagnet in 158 of 184, missed measured ordered moments by 0.3 μB on average, and gave an order to 10 of 11 that really have none. Its competing phases and elements may have used one too. Put on one zero, their energies agreed within 0.13 meV per atom in nine of ten, but about one magnetic run in fifty ended in another state."}, "notes": ["The values leave out spin–orbit coupling."], "caution": "Some of these results are doubtful; see the notes after them.", "structure": {"cell": {"a": 10.256}, "sites": [["Bi", "24f", 0.0222, 0.1765, 0.6764], ["V", "2a", 0, 0, 0], ["O", "8c", 0.0971, 0.0971, 0.0971], ["O", "8c", 0.3022, 0.3022, 0.3022], ["O", "24f", 0.0091, 0.3667, 0.2524]], "relaxed_in": "r²SCAN+U (U = 1 eV on V)", "starting_structure": "a guess, made by putting other elements into another crystal's structure, and relaxing or resizing it with learned potentials"}, "values": {"magnetic_order": "none", "kind_of_order_is_decided_in_this_method": true, "net_moment_μB_per_formula_unit": 0.0}, "ground_state": {"method": "r²SCAN+U", "program": "dft", "energy_above_hull_meV_per_atom": 15}, "notes_on_the_results": {"notes": ["Another structure of this formula, one built by analogy with a form of Bi₁₂ZnO₂₀, in space group I222, which starts out like the crystal and relaxes to a lower minimum, lies 7 meV per atom below the crystal.", "No lower state came from starting with parallel spins.", "The ground state's Fermi level lies about 0.3 eV above a gap of about 2.9 eV, with 1 electron between them for every 33 atoms. A functional without exact exchange, or a high symmetry, can spread out a carrier that the real crystal traps.", "The crystal comes out as a metal with its U, which suits insulators: a U favours moments, and an order of charges or orbitals that would open a gap can be missed.", "Spin–orbit coupling takes the ground state's density of states at the Fermi level from 0.22 to 0.16 per eV per atom."]}}